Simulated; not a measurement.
{"formula": "La6CrGe2S14", "space_group": "P1", "property": "altermagnetism and spin splitting", "method": {"name": "r²SCAN", "program": "dft", "known_error": "Its classing of a given order agreed with a second analysis for all 137 antiferromagnets in our tests, so it is as sure as the calculated order and structure."}, "notes": ["The remaining notes are on the crystal's structure and ground state.", "r²SCAN can choose the wrong magnetic order, or give one to a crystal that really has none."], "caution": "The crystal's structure or ground state is in some doubt; see the notes after the results.", "values": {"is_altermagnet": false, "largest_spin_moment_within_a_sphere_μB": 3.37}, "structure": {"cell": {"a": 5.85, "b": 10.272, "c": 10.402, "alpha": 119.22, "beta": 90.44, "gamma": 90.03}, "sites": [["La", "1a", 0, 0, 0], ["La", "1a", 0.0014, 0.4138, 0.512], ["La", "1a", 0.0048, 0.8901, 0.409], ["La", "1a", 0.4951, 0.123, 0.7645], ["La", "1a", 0.4971, 0.6466, 0.8694], ["La", "1a", 0.5004, 0.5331, 0.2759], ["Cr", "1a", 0.7343, 0.7674, 0.6369], ["Ge", "1a", 0.0792, 0.4373, 0.9708], ["Ge", "1a", 0.587, 0.0988, 0.3058], ["S", "1a", 0.2143, 0.1021, 0.3088], ["S", "1a", 0.2259, 0.3582, 0.7474], ["S", "1a", 0.2292, 0.2863, 0.0451], ["S", "1a", 0.2288, 0.6631, 0.1139], ["S", "1a", 0.4853, 0.937, 0.8973], ["S", "1a", 0.5051, 0.8471, 0.4843], ["S", "1a", 0.5072, 0.5332, 0.5561], ["S", "1a", 0.707, 0.4335, 0.968], ["S", "1a", 0.7331, 0.8731, 0.1637], ["S", "1a", 0.7343, 0.2473, 0.2279], ["S", "1a", 0.7352, 0.1791, 0.5296], ["S", "1a", 0.963, 0.0017, 0.7235], ["S", "1a", 0.9635, 0.6853, 0.7889], ["S", "1a", 0.9833, 0.6, 0.3789]], "relaxed_in": "r²SCAN", "starting_structure": "a calculated one from the Materials Project"}, "ground_state": {"method": "r²SCAN", "program": "dft", "energy_above_hull_meV_per_atom": 0, "magnetic_order": "antiferromagnetic"}, "notes_on_the_results": {"notes": ["In the calculated order, spins are opposed in all of the Cr–Cr pairs at 5.85 Å. The real crystal's pattern can be another.", "It isn't an altermagnet, since a translation takes one spin's atoms to the other's, which makes the two spins' bands the same at every k-point. None of the orders that were searched is one.", "The remaining notes are on the crystal's structure and ground state.", "The crystal's relaxation began in space group P3 with 23 atoms in the primitive cell, and didn't keep that symmetry.", "Without a U, the gap in r²SCAN of a compound with moments on an open d shell can be several times too narrow."]}}